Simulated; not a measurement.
{"formula": "CsNaUCl6", "space_group": "P-31c", "property": "band gap", "method": {"name": "HSE06, without phonons or spin–orbit coupling", "program": "dft", "known_error": "We have no test on such magnets, and in our tests on four magnetic dioxides of actinides HSE06 missed the measured gap by 0.3 eV on average."}, "notes": ["Spin–orbit coupling, which is left out, splits a partly filled f shell, and may change this gap markedly.", "The remaining notes are on the crystal's structure and ground state.", "The ground state's moments on uranium are the spins alone, without the orbital moments that spin–orbit coupling brings. The real moments on uranium, and their order, may be quite different, or they may vanish.", "r²SCAN+U can choose the wrong magnetic order, or give one to a crystal that really has none."], "caution": "Some of these results are doubtful; see the notes after them.", "structure": {"cell": {"a": 7.106, "c": 15.373}, "sites": [["Cs", "2b", 0, 0, 0], ["Na", "2c", "1/3", "2/3", 0.25], ["U", "2d", "2/3", "1/3", 0.25], ["Cl", "12i", 0.0177, 0.3804, 0.6498]], "relaxed_in": "r²SCAN+U (U = 1 eV on uranium)", "starting_structure": "a calculated one from the Alexandria database"}, "values": {"band_gap_eV": 3.33, "gap_type": "direct", "valence_top_at": "M", "conduction_bottom_at": "M", "least_direct_gap_eV": 3.33, "band_gap_with_spin_orbit_eV": null, "sizes_of_the_largest_moments_within_atomic_spheres_μB": {"U": 1.88}}, "ground_state": {"method": "r²SCAN+U", "program": "dft", "energy_above_hull_meV_per_atom": 13, "band_gap_eV": 1.93, "band_gap_with_spin_orbit_eV": 1.58, "magnetic_order": "ferromagnetic", "kind_of_order_is_decided_in_this_method": false}, "notes_on_the_results": {"notes": ["Both edges belong to the majority spin.", "HSE06's state is the lower of two that were found with the d or f orbitals filled differently, by 92 meV per atom.", "HSE06 with spin–orbit coupling isn't set up here for magnets. The change that the coupling makes in r²SCAN+U would leave a gap of 2.97 eV, but what it does to this partly filled shell there needn't hold in HSE06.", "The remaining notes are on the crystal's structure and ground state.", "The magnetic order is undecided, since the lowest states are too close to rank with confidence. The spins lie 7.1 Å or more apart and hardly couple, so they would be paramagnetic at all but the lowest temperatures."]}, "run_times": {"this_property": ["HSE06 single point with band energies (18 atoms, 12 k-points, bands at 3 k-points, spin-polarised): 5.0 min on 16 vCPUs (Intel Xeon).", "HSE06 single point with band energies (18 atoms, 12 k-points, bands at 3 k-points, spin-polarised): 2.6 min on 32 vCPUs (Intel Xeon).", "PBEsol+U single point, 2 runs (18 atoms, 4 k-points, spin-polarised): 20 to 21 s each on 4 vCPUs (Intel Xeon).", "PBEsol+U search for the lowest filling of the orbitals (18 atoms, 4 k-points, spin-polarised, light settings): 68 s on 4 vCPUs (Intel Xeon).", "Together these used 2.9 vCPU-hours."]}}